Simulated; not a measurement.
{"formula": "Ti4CoNiAs2", "space_group": "Pm", "property": "magnetic moments under pressure", "method": {"name": "r²SCAN, from cells of slightly less and more volume with the shape and atoms relaxed, at 0 K", "program": "dft", "known_error": "In our tests of r²SCAN on three strongly magnetic metals, the net moment's fall with pressure was within 12% of the measured one in two of them, but three times too small in YFe₂, and in 29 crystals whose d ln m/d ln V was 1 or more, another meta-GGA found no magnetic order in half, and typically differed by a factor of two in the rest."}, "notes": ["The remaining notes are on the crystal's structure and ground state.", "r²SCAN puts the magnetic metals Cr, Fe and Co too low in energy beside many of their compounds, so one that has been made can seem unstable, most of all where that element is among its competing phases."], "caution": "The crystal's structure or ground state is in some doubt; see the notes after the results.", "structure": {"cell": {"a": 5.007, "b": 3.547, "c": 7.079, "beta": 109.48}, "sites": [["Ti", "1a", 0, 0, 0], ["Ti", "1a", 0.4586, 0, 0.4875], ["Ti", "1b", 0.0682, 0.5, 0.653], ["Ti", "1b", 0.5263, 0.5, 0.1262], ["Co", "1a", 0.3857, 0, 0.87], ["Ni", "1b", 0.1318, 0.5, 0.2715], ["As", "1a", 0.8878, 0, 0.3601], ["As", "1b", 0.6358, 0.5, 0.7754]], "relaxed_in": "r²SCAN", "starting_structure": "a calculated one from the Open Quantum Materials Database"}, "values": {"log_moment_slope_with_log_volume": 12.0, "hydrostatic_bulk_modulus_GPa": 151}, "ground_state": {"method": "r²SCAN", "program": "dft", "energy_above_hull_meV_per_atom": 89, "magnetic_order": "antiferromagnetic", "kind_of_order_is_decided_in_this_method": false}, "notes_on_the_results": {"notes": ["With 2% less and more volume (steps of 0.02 in ln V), and the shape and atoms relaxed, in the same magnetic order, the pressure changes by +3.14 and −2.88 GPa, which is a bulk modulus of 151 GPa. Each 1% of volume changes a by 0.30%, b by 0.25% and c by 0.38%, and the angles too.", "The integral of the spin density's size, which is 0.14 μB per atom, changes by −26.21% when squeezed and by +21.88% when stretched, so d ln m/d ln V is 12.02.", "The remaining notes are on the crystal's structure and ground state.", "The magnetic order is undecided, since the lowest states are too close to rank with confidence. DFT often gives a metal weak moments that the real one lacks, so this one's may not be real."]}, "run_times": {"this_property": ["r²SCAN relaxation in a fixed cell, 8 runs (16 atoms, 384 k-points, spin-polarised): from 80 s (2 steps) to 5.5 min (4 steps) on 16 vCPUs, summing to 24 min."]}}